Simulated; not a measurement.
{"formula": "C8H8FNO", "space_group": "Cc", "property": "band gap under pressure", "method": {"name": "r²SCAN+rVV10, from cells of slightly less and more volume with the shape and atoms relaxed, at 0 K", "program": "dft", "known_error": "In our tests of r²SCAN on nine mostly stiff crystals without moments, the gap's dE/d ln V was on average 1.0 eV from the measured one and its dE/dP 7 meV per GPa, though a soft crystal's error per GPa can be many times that."}, "notes": ["Its molecules, chains or layers are only weakly bound to one another, so the modulus, and any slope per GPa, is rough.", "The remaining notes are on the crystal's structure and ground state.", "In a crystal of molecules, the gap in r²SCAN+rVV10 was typically 35 to 45% narrower than by G₀W₀ in our tests."], "caution": "Some of these results are doubtful; see the notes after them.", "values": {"gap_slope_with_pressure_meV_per_GPa": -172, "gap_slope_with_log_volume_eV": 2.09, "least_direct_gap_slope_with_log_volume_eV": null, "hydrostatic_bulk_modulus_GPa": 12.1}, "structure": {"cell": {"a": 4.494, "b": 16.937, "c": 9.427, "beta": 94.32}, "sites": [["C", "4a", 0, 0.012, 0], ["C", "4a", 0.07, 0.3821, 0.0729], ["C", "4a", 0.0653, 0.3518, 0.822], ["C", "4a", 0.172, 0.3973, 0.939], ["C", "4a", 0.2113, 0.0678, 0.9356], ["C", "4a", 0.2627, 0.2216, 0.4709], ["C", "4a", 0.3628, 0.1778, 0.5884], ["C", "4a", 0.3599, 0.208, 0.3373], ["H", "4a", 0.1186, 0.1274, 0.9388], ["H", "4a", 0.1516, 0.417, 0.1635], ["H", "4a", 0.1456, 0.3637, 0.7186], ["H", "4a", 0.2524, 0.0527, 0.8265], ["H", "4a", 0.2796, 0.1902, 0.691], ["H", "4a", 0.2752, 0.2429, 0.2468], ["H", "4a", 0.4206, 0.0683, 1.0022], ["H", "4a", 0.4377, 0.4579, 0.8092], ["O", "4a", 0.4386, 0.481, 0.6249], ["N", "4a", 0.3805, 0.4557, 0.9117], ["F", "4a", 0.0607, 0.2797, 0.4866]], "relaxed_in": "r²SCAN+rVV10", "starting_structure": "a measured one from the Crystallography Open Database"}, "ground_state": {"method": "r²SCAN+rVV10", "program": "dft", "energy_above_hull_meV_per_atom": 216, "band_gap_eV": 3.24, "magnetic_order": "none"}, "notes_on_the_results": {"notes": ["With 2% less and more volume (steps of 0.02 in ln V), and the shape and atoms relaxed, the pressure changes by +0.26 and −0.23 GPa, which is a bulk modulus of 12.1 GPa. Each 1% of volume changes a by 0.57%, b by 0.09% and c by 0.28%, and the angles too.", "The r²SCAN+rVV10 gap changes by −41 meV when squeezed and by +43 meV when stretched, so dE/d ln V is 2.09 eV and dE/dP is −172.5 meV per GPa.", "The least direct gap changes by −24 meV when squeezed and by −14 meV when stretched. Those make no single slope. The squeezed side alone gives a dE/d ln V of 1.22 eV and the stretched side −0.71, and neither counts as a result."]}, "run_times": {"this_property": ["r²SCAN+rVV10 relaxation in a fixed cell, 9 runs (38 atoms, 108 k-points): from 11 s (1 step) to 1.9 min (9 steps) on 16 vCPUs, summing to 9.4 min.", "r²SCAN+rVV10 single point with band energies, 3 runs (38 atoms, 45 k-points): from 11 s to 22 s (both of those: bands at 44 k-points) on 16 vCPUs (Intel Xeon), summing to 53 s.", "Together these used 2.7 vCPU-hours."]}}